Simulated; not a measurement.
{"formula": "Lu3Ru2Pd", "space_group": "P4/mmm", "property": "Bader charges", "method": {"name": "r²SCAN, with Bader's analysis of the density", "program": "our DFT code", "known_error": "In our tests on over 100 crystals, our DFT code's and VASP's mean charges of an element differed by 0.01 e in the median, and by about 0.3 e at most, in perchlorates, where our DFT code's match a calculation with all the electrons."}, "notes": ["A Bader charge is not an oxidation state: in a salt it's usually smaller, and in an alloy it also counts how the atoms share the space.", "Our own script averages the atoms' charges, and gives any maximum of the density on a bond between two like atoms of a non-metal or metalloid to those atoms.", "Electrons between the atoms, as in an electride, count as an atom's unless the density has a maximum there."], "values": {"mean_charges_e": {"Lu": 1.47, "Ru": -1.55, "Pd": -1.32}, "mean_basin_volumes_Å3": {"Lu": 14.0, "Ru": 23.4, "Pd": 23.4}}, "structure": {"cell": {"a": 3.357, "c": 9.948}, "sites": [["Lu", "1a", 0, 0, 0], ["Lu", "2g", 0, 0, 0.3246], ["Ru", "2h", 0.5, 0.5, 0.1692], ["Pd", "1d", 0.5, 0.5, 0.5]], "relaxed_in": "r²SCAN", "starting_structure": "a calculated one from the Open Quantum Materials Database"}, "ground_state": {"method": "r²SCAN", "program": "our DFT code", "energy_above_hull_meV_per_atom": 0, "magnetic_order": "none"}, "run_times": {"this_property": ["Our DFT code, r²SCAN single point with Bader charges (6 atoms, 768 k-points): 24 s on 4 vCPUs (Intel Xeon)."]}}